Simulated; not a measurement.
{"formula": "LuFeO3", "space_group": "Pnma", "property": "dielectric response", "method": {"name": "r²SCAN+U (U = 2.5 eV on Fe) finite displacements for the vibrations and the Born charges, by forces and Berry phases, and HSE06 perturbation theory for the electronic permittivity, at 0 K, in its magnetic order", "program": "dft", "known_error": "In our tests of this method on magnetic insulators in which HSE06 gave a value, most of them with a U, the electronic permittivity was typically 5% from the measured one (12 crystals, whose mean errors reached 10%), and the static one typically 7% (15, many measured at room temperature, whose mean errors reached 21%)."}, "notes": ["Perturbation theory here doesn't take r²SCAN with spin, so the electronic permittivity is HSE06's, on the same structure.", "The indices and the reflectance, at normal incidence, hold well below the gap and above the vibrations, and the polarisability is by Clausius and Mossotti's relation. A single permittivity is a mean over directions, and the single index and the reflectance follow from the mean electronic permittivity. The principal indices are listed lowest first, and the birefringence is their spread.", "Tensors have x along a and y in the plane of a and b, and a Born tensor is that of the atom at its site's listed position, with a row for each direction of the field. An element's sites are numbered in the structure's order.", "The listed frequencies are harmonic, at Γ and transverse, with each degenerate set given once. Stability away from Γ wasn't calculated.", "The remaining notes are on the crystal's structure and ground state.", "In our tests on oxides, the gap in r²SCAN with a U missed measured ones by 0.5 eV on average, and was about as often too wide as too narrow.", "r²SCAN+U can choose the wrong magnetic order, or give one to a crystal that really has none."], "values": {"static_permittivity": 24.3, "electronic_permittivity": 5.0, "ionic_permittivity": 19.3, "refractive_index": 2.24, "principal_refractive_indices": [2.207, 2.236, 2.266], "birefringence": 0.059, "reflectance_below_the_gap": 0.146, "electronic_polarisability_Å3_per_formula_unit": 7.48, "static_permittivity_tensor": [[21.6, 0, 0], [0, 28.0, 0], [0, 0, 23.2]], "electronic_permittivity_tensor": [[5.13, 0, 0], [0, 4.87, 0], [0, 0, 5.0]], "born_charges_e": [{"site": "Lu", "mean": 3.75, "tensor": [[3.91, 0, 0.19], [0, 3.47, 0], [0.21, 0, 3.87]]}, {"site": "Fe", "mean": 3.97, "tensor": [[4.1, -0.11, -0.05], [-0.18, 3.89, -0.16], [0.27, 0.31, 3.91]]}, {"site": "O1", "mean": -2.57, "tensor": [[-2.11, 0, -0.47], [0, -3.06, 0], [-0.32, 0, -2.55]]}, {"site": "O2", "mean": -2.57, "tensor": [[-2.96, 0.18, 0.44], [0.19, -2.15, -0.02], [0.44, -0.07, -2.62]]}], "infrared_active_frequencies_cm-1": [100, 113, 141, 168, 175, 194, 238, 257, 259, 283, 300, 314, 323, 338, 349, 364, 367, 431, 450, 501, 519, 537, 539, 551, 571], "permittivity_that_each_adds": [0.06, 0.08, 4.12, 0.03, 1.78, 0.18, 1.9, 1.87, 1.71, 1.22, 0.0, 0.09, 2.67, 0.02, 0.03, 0.45, 1.42, 0.7, 0.52, 0.03, 0.14, 0.02, 0.11, 0.0, 0.09], "other_optical_frequencies_cm-1": [69, 107, 110, 110, 122, 133, 158, 160, 202, 232, 254, 276, 310, 314, 337, 346, 363, 368, 382, 424, 430, 438, 453, 474, 480, 508, 516, 539, 561, 597, 636, 650], "highest_polar_longitudinal_frequency_cm-1": 676}, "measured": ["Measured: highest zone-centre phonon 654 cm⁻¹ (Raman scattering)."], "structure": {"cell": {"a": 5.553, "b": 7.588, "c": 5.204}, "sites": [["Lu", "4c", 0.0717, 0.25, 0.478], ["Fe", "4a", 0, 0, 0], ["O", "4c", 0.4519, 0.25, 0.6244], ["O", "8d", 0.1933, 0.5633, 0.6896]], "relaxed_in": "r²SCAN+U (U = 2.5 eV on Fe)", "starting_structure": "a measured one from the Crystallography Open Database"}, "ground_state": {"method": "r²SCAN+U", "program": "dft", "energy_above_hull_meV_per_atom": 0, "magnetic_order": "antiferromagnetic"}, "notes_on_the_results": {"notes": ["Of the 19.3 that the ions add to the mean permittivity, 4.12 comes from the vibration at 141 cm⁻¹ (kinetic energy 61% O, 23% Lu and 16% Fe), 2.67 from that at 323 cm⁻¹ (50% Fe and 49% O) and 1.90 from that at 238 cm⁻¹ (50% Fe and 48% O). The polar vibrations' mean frequency, weighted by what each adds and taken over inverse squares, is 211 cm⁻¹.", "The lowest optical vibration's kinetic energy is 76% Lu and 16% O, and the highest one's 100% O.", "The structure's symmetry forbids piezoelectricity.", "For comparison, the crystal was relaxed again and calculated wholly in PBEsol, with a U of 3.5 eV on Fe. Its volume there is 1.0% smaller. Its gap on the k-mesh is then 2.07 eV. That gives a mean electronic permittivity of 6.51 and a static one of 27.6, with the lowest vibration at 62 cm⁻¹. That relaxation, and any run in PBEsol with phonons or Berry phases, count in this record's times, but not in its values."]}, "run_times": {"this_property": ["r²SCAN+U finite-difference Γ-point phonons with their ground state (20 atoms, 72 k-points, spin-polarised): 5.8 min on 16 vCPUs (Intel Xeon).", "r²SCAN+U single point with Berry-phase polarisation, 18 runs (20 atoms, 144 k-points, spin-polarised): 18 to 50 s each on 16 vCPUs, summing to 10 min.", "HSE06 single point (20 atoms, 24 k-points, spin-polarised): 39 s on 16 vCPUs (AMD EPYC).", "HSE06 DFPT permittivity and Born charges with their ground state (20 atoms, 24 k-points, further k-points of its own for the field's response, spin-polarised): 5.0 min on 32 vCPUs (AMD EPYC).", "PBEsol+U single point (20 atoms, 54 k-points, spin-polarised): 17 s on 4 vCPUs (AMD EPYC).", "PBEsol+U single point (20 atoms, 200 k-points, spin-polarised): 15 s on 16 vCPUs (AMD EPYC).", "PBEsol+U relaxation (20 atoms, 54 k-points, spin-polarised, 5 steps): 15 s on 16 vCPUs (AMD EPYC).", "PBEsol+U single point with band energies, 2 runs (20 atoms, 200 k-points, spin-polarised): 25 s (bands at 35 k-points) and 33 s (bands at 101 k-points) on 16 vCPUs (AMD EPYC).", "PBEsol+U DFPT Γ-point phonons, permittivity and Born charges with their ground state (20 atoms, 72 k-points, further k-points of its own for the field's response, spin-polarised): 2.8 min on 16 vCPUs (AMD EPYC).", "Together these used 8.2 vCPU-hours."]}}